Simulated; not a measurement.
{"property": "adsorption energy", "adsorbate": "MeSH", "adsorbate_name": "methanethiol", "adsorbate_formula": "CH4S", "surface": "bare θ-TaN(0001), ending in Ta", "series": ["Adsorption of H2S and the thiols, RSH, on bare θ-TaN(0001), ending in Ta, changing the group R"], "definition": "The energy of the slab with one adsorbate, less those of the relaxed clean slab and the free adsorbate, so that a negative one means binding. It has no zero-point, thermal or spin–orbit term.", "method": "Plane-wave PAW DFT, with a dipole correction and Gaussian smearing of 0.2 eV, extrapolated to none. r²SCAN+rVV10 relaxed the slabs at a cutoff of 570 eV with a shifted 2×2 mesh, and their energies are single points with a shifted 3×3 mesh. rev-vdW-DF2, vdW-DF2 and RPBE each relaxed the lowest structure and its references again, with no search of its own (so a looser form may be lower in it) and with the slab scaled to its own lattice, at 510 eV (570 for vdW-DF2). The free adsorbate is in a box, at Γ with 0.01 eV of smearing. The DFT code's cutoffs are the middle of a smooth edge, and its single points have its search for lower electronic states. The slab's runs have no spin.", "slab": "The slab was cut from the bulk crystal, with 7 atomic layers, and Ta outermost on both sides. The lowest 3 are held at the bulk's places. Its cell has 48 Ta and 36 N, and one adsorbate on one side, which is 1.12 per nm².", "search": "The learned potential PET-MAD with D3 and another learned potential proposed poses from 208 starts and 48 further moves. DFT took a few steps in 12 trials, and went on to relax 6. The search was for the whole molecule, and didn't look for its reactions, whose products may lie much lower. Starts were put in contact, so a barrier may lie between the gas and a structure here.", "known_errors": "Against 5 measured energies of small molecules on RuO₂, IrO₂ and TiN, r²SCAN+rVV10 failed our check. It missed them by 0.47 eV on average (41% of their mean), mostly binding too strongly. The other methods' errors in the energies were 31% in rev-vdW-DF2, 17% in vdW-DF2 and 36% in RPBE. None of those adsorbates had S. Against the RPA on its own structures, on Cu, Ru, Mo and TiN, r²SCAN+rVV10 bound molecules more strongly by 0.42 eV on average (44%, in 38 cases), and atoms and radicals by 0.45 eV (12%, in 17). rev-vdW-DF2 did so by 21% and 13%. In 70 random cases, two searches that were at least as thorough as this one differed by over 0.05 eV in five (by up to 1.2 eV, or about 50%), and in a sixth only one of them found a minimum with the molecule whole. So a lower structure is missed in a few per cent or more. In 25 cases, 1.3 to 2 times the area moved the energy by 0.02 eV on average (1%), and 0.19 at most. On ten metallic faces two more held layers moved CO's and O's energies by 0.06 eV on average (2%), and by 0.13 at most.", "notes": ["θ-TaN has the structure of WC, and isn't the usual hexagonal phase, ε. Barrier films are mostly cubic or amorphous.", "The energies here count from a higher, metastable form."], "adsorption_energy_eV": {"r²SCAN+rVV10": -2.32, "rev-vdW-DF2": -2.04, "vdW-DF2": -1.36, "RPBE": -1.35}, "agreement": "The 4 functionals agree on the sign. They span 0.97 eV, or 42% of r²SCAN+rVV10's value.", "lower_product_from_another_start": {"about": "So in r²SCAN+rVV10 the whole adsorbate is at best metastable. The barrier to this wasn't calculated and may be high, and other products may lie lower.", "binding": "It is split into CH3S (bonded to the surface's Ta) and H (bonded to the surface's Ta). Within the adsorbate 1 S–H bond opened.", "energy_from_the_same_zero_eV": {"r²SCAN+rVV10": -4.74, "rev-vdW-DF2": -4.32, "vdW-DF2": -3.57, "RPBE": -3.56}}, "log10_of_the_desorption_rate_per_s": {"about": "Only an estimate, which takes the binding energy for the barrier. Its prefactor of 1e15 per second is assumed, and could be off by two or three powers of ten. Each 0.1 eV of error in the energy is about another, and r²SCAN+rVV10 mostly binds too strongly, so the true rate is probably higher, and may lie outside the range. A reaction may come first.", "150 °C": {"r²SCAN+rVV10": -13, "range_over_the_functionals": [-13, -1]}, "300 °C": {"r²SCAN+rVV10": -5, "range_over_the_functionals": [-5, 3]}}, "in_r²SCAN+rVV10": {"geometry": {"about": "A bond here is a distance within 0.4 Å of the sum of two covalent radii, or 0.3 Å with H.", "binding": "Its S is bonded to 2 Ta of the surface.", "bonds_to_the_surface": {"adsorbate S (which had bonds to 1 C and 1 H) to surface Ta (which had 3 N among its neighbours)": {"ang": [2.46, 2.46], "bond_index_ICOBI": [0.54, 0.54]}}, "height_of_its_lowest_S_over_the_outermost_Ta_ang": 1.98, "its_most_changed_bonds_free_and_adsorbed_ang": {"S–H": [[1.342, 1.373]], "S–C": [[1.813, 1.827]], "C–H": [[1.088, 1.092], [1.087, 1.089], [1.088, 1.089]]}, "angles_free_and_adsorbed_deg": {"at its bonded S": [[97.0], [92.7]]}, "largest_move_in_the_slab_but_for_H_ang": {"Ta": 0.05}, "shortest_distance_to_its_periodic_images_ang": 6.87}, "parts_of_the_energy_eV": {"straining_the_slab": 0.06, "straining_the_adsorbate": 0.04, "joining_the_two_in_those_shapes": -2.42}, "rVV10's_term_within_the_whole_eV": -0.33, "bader_charges_e": {"net_on_the_adsorbate's_atoms": -0.4, "at_its_closest_bonds_before_and_after": {"adsorbate S (which had bonds to 1 C and 1 H)": [0.02, -0.41], "surface Ta (which had 3 N among its neighbours)": [0.79, 0.94]}}, "dipole_of_the_free_adsorbate_debye": 1.59, "work_function_clean_and_covered_eV": [5.23, 4.18], "d_band_centre_of_the_clean_site_from_the_fermi_level_eV": {"Ta": 1.42}, "vibrations": {"about": "Harmonic and unscaled. The slab is fixed but for atoms bonded to the adsorbate (unless 6.5 or more times as heavy as their partner), so some modes are partly the slab's. The zero-point change is with all of it fixed. The adsorbed list has only modes with over 12% of their kinetic energy on the adsorbate. Modes against the surface are rough, and those under 100 cm⁻¹ aren't listed.", "free_per_cm": [3139, 3135, 3045, 2685, 1483, 1469, 1348, 1098, 976, 801, 710, 241], "adsorbed_per_cm": [3143, 3106, 2999, 2324, 1439, 1416, 1315, 1129, 932, 858, 660, 614, 318, 256, 219, 170, 140, 135, 120], "change_of_zero_point_energy_on_adsorption_eV": 0.05}, "structure": {"about": "In Å, from the slab's nearest atom, with z along the outward normal.", "cell_ang": [[10.15, 0.0, 0.0], [-5.075, 8.79, 0.0], [0.0, 0.0, 30.0]], "adsorbate": ["C -1.87 -0.25 3.29", "S -1.25 0.83 1.95", "H -1.02 -0.58 3.89", "H -2.58 0.32 3.88", "H -2.35 -1.10 2.82", "H -0.72 1.74 2.83"], "nearest_atoms_of_the_slab": ["Ta 0.00 0.00 0.00", "Ta -2.59 1.49 0.00", "Ta -2.59 -1.50 -0.04", "Ta -0.02 2.95 -0.04", "N -1.72 0.01 -1.48", "N 0.82 1.48 -1.49", "N -1.72 2.94 -1.49", "Ta -0.03 -2.92 -0.03", "Ta -5.10 0.00 -0.03", "Ta 2.53 1.48 -0.03"]}}, "as_the_other_functionals_relaxed_it": {"rev-vdW-DF2": {"lattice_longer_by_percent": 0.3, "bond_from_its_S_to_Ta_ang": 2.47}, "vdW-DF2": {"lattice_longer_by_percent": 2.7, "bond_from_its_S_to_Ta_ang": 2.54}, "RPBE": {"lattice_longer_by_percent": 1.2, "bond_from_its_S_to_Ta_ang": 2.5}}, "orbital_levels_from_the_vacuum_eV": {"about": "An empty level within 1.2 eV of the vacuum is left out.", "r²SCAN+rVV10": {"free_adsorbate": {"highest_filled": -5.79}}}, "runs_below": "They are those on the slab with its adsorbate, and any that ran out of memory. The references' had like inputs, and are left out with their warnings. The first steps were stopped after six on purpose, which the DFT code can call a failure.", "run_times": ["relaxations with a learned potential, and not DFT (90 atoms): 22 s on one shared H100.", "search for poses with the learned potential PET-MAD-S 1.6.0 and D3 (90 atoms): 829 s on 16 vCPUs (AMD EPYC).", "r²SCAN+rVV10 first steps from several poses in the DFT code, 4 runs (90 atoms): 613 to 2,034 s each on 8 vCPUs (AMD EPYC, Intel Xeon).", "r²SCAN+rVV10 relaxation, 4 runs (90 atoms): 190 to 4,162 s each on 8 vCPUs (AMD EPYC, Intel Xeon).", "r²SCAN+rVV10 forces at displaced structures, for vibrations, in the DFT code (90 atoms): 4,970 s on 8 vCPUs (AMD EPYC).", "run in the DFT code that needed more memory, 2 runs: 762 to 911 s each on 8 vCPUs (AMD EPYC).", "r²SCAN+rVV10 single point (90 atoms): 1,706 s on 16 vCPUs (Intel Xeon).", "r²SCAN+rVV10 single point, 2 runs (90 atoms): 772 to 786 s each on 8 vCPUs (AMD EPYC).", "rev-vdW-DF2 relaxation, 2 runs (90 atoms): 179 to 596 s each on 8 vCPUs (AMD EPYC, Intel Xeon).", "rev-vdW-DF2 single point, 2 runs (90 atoms): 186 to 199 s each on 8 vCPUs (AMD EPYC).", "vdW-DF2 relaxation, 2 runs (90 atoms): 483 to 635 s each on 8 vCPUs (AMD EPYC, Intel Xeon).", "vdW-DF2 single point, 2 runs (90 atoms): 248 to 303 s each on 8 vCPUs (AMD EPYC, Intel Xeon).", "RPBE relaxation, 2 runs (90 atoms): 265 to 337 s each on 8 vCPUs (AMD EPYC, Intel Xeon).", "RPBE single point, 2 runs (90 atoms): 178 to 320 s each on 8 vCPUs (AMD EPYC, Intel Xeon)."]}